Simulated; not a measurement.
{"formula": "Rb3TbY2S6", "space_group": "C2/m", "property": "relaxed structure and formation energy", "method": {"name": "r²SCAN+rVV10", "program": "our DFT code"}, "notes": ["A learned potential took the relaxation's first steps, and DFT finished it. No distortion of lower symmetry was looked for, except any that an order of spins or orbitals brings, so the crystal may be unstable against one.", "The hull is built from a list of measured and predicted phases of these elements, in the same method. Most of those were relaxed by a learned potential and then loosely by DFT, which in a few left the potential's cell as it was.", "A label such as Rb1 counts that element's sites, in the structure's order.", "The formation energy is relative to bcc Rb, hcp Tb (taken without spin, though weak 5d moments would lower that metal by about 20 meV per atom in r²SCAN with 4f frozen), hcp Y (ferromagnetic in r²SCAN+rVV10, unlike the real metal; the moments lower that metal by about 40 meV per Y atom) and orthorhombic S₈.", "Our list of phases has no other structure of this formula, so none was compared.", "Tb is calculated as trivalent, with its 4f electrons held in the core, so their moment and levels are left out. Its PAW file is pslibrary's, regenerated with an added f projector that was set by agreement with VASP.", "Holding 4f in the core leaves false steps in formation energy from one lanthanide to the next. The energy above the hull mostly cancels these steps. A frozen 4f shell overstates the lanthanides' contraction. In our r²SCAN tests against measured cells, insulators' volumes were typically 2% too large with Pr or Nd and 1 to 2% too small with Dy to Tm, against 0.5% too large with Y, La or Lu.", "The gap in r²SCAN+rVV10 is usually too narrow, but the 4f levels that are left out, above all Pr's and Tb's, can really lie inside a wide gap, and make the real one narrower still."], "structure": {"cell": {"a": 7.015, "b": 12.151, "c": 7.961, "beta": 107.09}, "sites": [["Rb", "2a", 0, 0, 0], ["Rb", "4g", 0, 0.3334, 0], ["Tb", "2d", 0, 0.5, 0.5], ["Y", "4h", 0, 0.1666, 0.5], ["S", "4i", 0.2307, 0, 0.6943], ["S", "8j", 0.2317, 0.333, 0.6942]], "relaxed_in": "r²SCAN+rVV10", "before_relaxation": {"source": "a calculated one from the Alexandria database", "space_group": "C2/m", "cell": {"a": 7.083, "b": 12.267, "c": 8.046, "beta": 107.06}, "sites": [["Rb", "2a", 0, 0, 0], ["Rb", "4g", 0, 0.3334, 0], ["Tb", "2d", 0, 0.5, 0.5], ["Y", "4h", 0, 0.1667, 0.5], ["S", "4i", 0.2301, 0, 0.6924], ["S", "8j", 0.2311, 0.333, 0.6924]]}}, "values": {"formation_energy_eV_per_atom": -2.181, "energy_above_hull_meV_per_atom": 0, "band_gap_eV": 2.63, "gap_is_direct": false, "least_direct_gap_eV": 2.99, "density_g_per_cm3": 4.02, "volume_Å3_per_atom": 27.03, "magnetic_order_without_4f_moments": "none", "dimensions_of_bonding": 3, "is_polar": false, "nearest_neighbours_Å": {"Y–S": 2.76, "Tb–S": 2.77, "Rb–S": 3.29}, "neighbours": {"Rb1": "6 S (2 at 3.29 and 4 at 3.30 Å) [RbS₆ octahedron, angles 76 to 104°]", "Rb2": "6 S at 3.30 Å [RbS₆ octahedron, angles 76 to 104°]", "Tb": "6 S at 2.77 Å [TbS₆ octahedron, angles 86 to 94°]", "Y": "6 S at 2.76 Å [YS₆ octahedron, angles 86 to 94°]", "S1": "2 Y at 2.76 Å, 1 Tb at 2.77 Å and 3 Rb (1 at 3.29 and 2 at 3.30 Å)", "S2": "2 Y at 2.76 Å, 1 Tb at 2.77 Å and 3 Rb at 3.30 Å"}, "lowest_mixture_of_other_formulas": [{"formula": "RbYS2", "space_group": "R-3m", "share_of_atoms": 0.667, "formation_energy_eV_per_atom": -2.182, "structure_is_from": "the Materials Project"}, {"formula": "RbTbS2", "space_group": "R-3m", "share_of_atoms": 0.333, "formation_energy_eV_per_atom": -2.179, "structure_is_from": "the Materials Project"}], "energy_above_that_mixture_meV_per_atom": 0}, "notes_on_the_results": {"notes": ["Through its 6 S, Tb shares edges with 6 Y. Through its 6 S, Y shares edges with 3 Tb and 3 Y. That count leaves out Rb.", "No moments survive from a start with parallel spins.", "The band gap is indirect, from Γ to the zone-boundary point k = (0.5, 0.5, −0.5). The least direct gap lies at a point near k = (0.5, 0.39, −0.5). Here k is in the reciprocal axes of the conventional cell."], "on_the_method": {"known_error": "On compounds with a large volume per atom in our tests, it missed measured formation enthalpies by 0.06 eV per atom and volumes by 1.7% on average. Its competing phases and elements may have used any of our builds. Put on one zero, their energies agreed within 0.13 meV per atom in nine of ten, but about one magnetic run in fifty ended in another state."}}, "run_times": {"relaxation_and_ground_state": ["The learned potential PET-OMat, first guess at the structure, which DFT may not use (12 atoms): 11 s on 4 vCPUs (AMD EPYC).", "Our DFT code, r²SCAN+rVV10 single point (12 atoms, 30 k-points, spin-polarised): 39 s on 4 vCPUs (Intel Xeon).", "Our DFT code, r²SCAN+rVV10 single point (12 atoms, 120 k-points): 17 s on 16 vCPUs (Intel Xeon).", "Our DFT code, r²SCAN+rVV10 relaxation (12 atoms, 30 k-points, 4 steps): 14 s on 16 vCPUs (Intel Xeon).", "Our DFT code, r²SCAN+rVV10 single point with band energies, 2 runs (12 atoms, 30 k-points): 7 s (bands at 34 k-points) and 9 s (bands at 76 k-points) on 16 vCPUs (Intel Xeon).", "Our DFT code, r²SCAN+rVV10 single point with band energies (12 atoms, 30 k-points, bands at 18 k-points): 24 s on 4 vCPUs (Intel Xeon).", "Together these used 17 vCPU-minutes."]}}